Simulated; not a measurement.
{"formula": "ZnSnAsP", "space_group": "Cc", "property": "effective masses", "method": {"name": "r²SCAN without spin–orbit coupling or phonons, as the bare bands' conductivity masses, averaged over each edge's carriers at 300 K", "program": "The DFT code and BoltzTraP2 26.3.1", "known_error": "In our tests against HSE06 with spin–orbit coupling, r²SCAN's mean masses were 8% off for the electrons of 12 semiconductors and 13% off for the holes of nine, which were mostly too light."}, "notes": ["A carrier's mass is the harmonic mean over directions.", "The distance to the next band is the least at one k-point, among the states within 0.1 eV of the edge.", "Spin–orbit coupling on its heavy atoms can change the masses markedly."], "values": {"electron_mass_mₑ": 0.07, "electron_masses_by_direction_mₑ": {"at 18° from c": 0.064, "along b": 0.069, "at 18° from the normal to the bc plane": 0.077}, "electron_density_of_states_mass_mₑ": 0.064, "effective_density_of_conduction_states_at_300_K_per_cm3": 4.1e+17, "conduction_bottom_at": "Γ", "distance_to_the_next_conduction_band_eV": 0.66, "hole_mass_mₑ": 0.34, "hole_masses_by_direction_mₑ": {"at 14° from c": 0.17, "along b": 0.52, "at 14° from the normal to the bc plane": 0.98}, "hole_density_of_states_mass_mₑ": 0.68, "effective_density_of_valence_states_at_300_K_per_cm3": 1.4e+19, "valence_top_at": "Γ", "distance_to_the_next_valence_band_eV": 0.0}, "structure": {"cell": {"a": 8.142, "b": 8.142, "c": 7.057, "beta": 125.21}, "sites": [["Zn", "4a", 0, 0.1351, 0], ["Sn", "4a", 0.0123, 0.3784, 0.5003], ["As", "4a", 0.1202, 0.1117, 0.7502], ["P", "4a", 0.1429, 0.3656, 0.2503]], "relaxed_in": "r²SCAN", "starting_structure": "a calculated one from the Open Quantum Materials Database"}, "ground_state": {"method": "r²SCAN", "program": "dft", "energy_above_hull_meV_per_atom": 2, "magnetic_order": "none"}, "notes_on_the_results": {"notes": ["The remaining notes are on the crystal's structure and ground state.", "At its size, the gap in r²SCAN is typically 20 to 40% too narrow, by our tests, and can be under half the real one."]}, "run_times": {"this_property": ["r²SCAN single point with band energies, 2 runs (8 atoms, 128 k-points): 16 s (bands at 29 k-points) and 24 s (bands at 72 k-points) on 4 vCPUs (AMD EPYC).", "r²SCAN single point with band energies, 4 runs (8 atoms, 128 k-points): from 14 s (bands at 320 k-points) to 18 s (bands at 293 k-points) on 16 vCPUs (AMD EPYC), summing to 63 s.", "BoltzTraP2, band interpolation and Boltzmann transport (8 atoms, 5 bands, 619 irreducible k-points): 34 s on 4 vCPUs (AMD EPYC).", "Together these used 22 vCPU-minutes."]}}